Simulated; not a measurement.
{"fragment": "CH3C", "formula": "C2H3", "face": "Cu(111)", "about": "Part of a network of reactions for the thermal atomic layer deposition of Cu on itself. The slab was cut from the crystal at rev-vdW-DF2's lattice (a = 3.608 Å), and is 6.2 Å thick, with its lowest 50% of atoms held. In rev-vdW-DF2's tests of this slab with Cl, CO and an adatom, a finer k-mesh than the energies' moved an energy of adsorption by up to 0.02 eV (1.4%), a wider cell (where the site was the same) by 0.03 eV (2.2%), and more held layers by 0.04 eV (3.0%), where the percentages are of those energies' mean size.", "method": "Plane-wave PAW DFT. rev-vdW-DF2 made the structures and vibrations, from starts that learned potentials proposed, and r²SCAN+rVV10, optB88-vdW and RPBE are single points on those structures. optB88-vdW is close kin to rev-vdW-DF2, so their agreement shows little, and RPBE has no dispersion, so it binds large fragments too weakly. A star marks what is adsorbed. Each fragment is alone in its cell on a clean face, where a film that grows is crowded and rough. Energies are electronic, with no zero-point energy unless they say so. The slab is Cu64, with its lowest 32 atoms held, in a cell of 0.90 nm² by 22.5 Å, with a dipole correction. Its k-mesh is 2×2 shifted for structures and 4×4 shifted for energies, which are extrapolated from a Gaussian smearing of 0.2 eV. Each energy had a search for lower electronic states. rev-vdW-DF2's also tested for a magnet, and the other methods have spin only where it found one. Free molecules and solids were relaxed in rev-vdW-DF2 too, in cells and meshes of their own, and each method has one cutoff for them and the slab. Atoms count as bonded within 1.22 times the sum of their covalent radii plus 0.1 Å, and hollows of different stacking aren't told apart. Wavenumbers are with the slab held still, so by the reduced mass the stretch of a bond to one of its atoms is too low, by up to about half where that atom is much the lighter.", "search": "The learned potential PET-MAD relaxed 40 starts, which were made by docking it at random sites. It then tried 16 changes to the lowest. Another learned potential relaxed 96 more starts. DFT relaxed 2 of the proposed structures.", "known_errors": ["Against 9 binding energies of H, O and small molecules on Ru, Rh and Ir, derived from measurements, the mean absolute error was 0.33 eV (29% of the mean size) in rev-vdW-DF2, 0.49 (43%) in r²SCAN+rVV10, 0.33 (29%) in optB88-vdW and 0.29 (25%) in RPBE. In rev-vdW-DF2, all of them were too strong. RPBE's error is mostly that of NH₃ and two alkanes, which it binds too weakly or not at all. In rev-vdW-DF2, 7 differences between them of over 0.2 eV (0.61 on average) were 25% off, and 100% had the right sign. So rev-vdW-DF2 missed our pass mark (0.2 eV and 25%, with differences under 50% off and 85% right in sign). Trends between faces are barely tested. No measured case had a halogen, a precursor or a large ligand, or was on Mo or a compound.", "A random 75 early fragments were searched again, about three times as hard and from another seed. In rev-vdW-DF2 that found a state over 0.1 eV lower (3% of a mean formation energy) in 6 of them, by at most 0.8 eV. The larger ones among them had had about 50 to 65 starts on PET-MAD, where later ones have 112."], "formation_energy_eV": {"reaction": "2 CH4(g) → CH3C* + 2.5 H2(g)", "rev-vdW-DF2": 2.84, "r²SCAN+rVV10": 2.94, "optB88-vdW": 2.85, "RPBE": 3.45, "range": "0.61 eV, 20% of their mean size (0.10 eV without RPBE)", "signs": "agree"}, "in_rev-vdW-DF2": {"bonded": "C to 3 Cu", "bonds_to_the_slab_Å": {"C1–Cu(s)": [1.92, 1.92, 1.93]}, "own_bonds_Å": {"C1–C2": 1.49, "C2–H3": 1.1, "C2–H4": 1.1, "C2–H5": 1.1}, "bader_charge_e": -0.4, "bader_charges_e": {"C1": -0.52, "C2": 0.03, "H3": 0.03, "H4": 0.03, "H5": 0.03}, "work_function_eV": {"clean": 5.02, "with_it": 4.63}, "d_band_centre_of_the_bonded_atoms_when_clean_eV": -2.44, "largest_move_of_a_slab_atom_Å": 0.1, "wavenumbers_cm-1": "56 133 135 351 360 375 916 930 1075 1325 1391 1394 2910 2967 2969", "poses_and_their_eV_above_it_on_the_structures_mesh": [["C to 3 Cu", 0.0], ["C to 3 Cu", 0.05]], "structure_Å": "C1 0.00 0.00 1.28; C2 -0.01 0.01 2.77; H3 0.89 -0.47 3.18; H4 -0.88 -0.54 3.17; H5 -0.05 1.04 3.17; Cu(s) -1.32 0.76 0.10; Cu(s) -0.03 -1.50 0.08; Cu(s) 1.28 0.78 0.08"}, "run_times": ["a search for a fragment's poses with the learned potential PET-MAD (69 atoms): 148 s on 16 vCPUs (AMD EPYC).", "relaxations with a learned potential, and not DFT (69 atoms): 6 s on one shared H100.", "rev-vdW-DF2 relaxation of a slab, 3 runs (64 to 69 atoms): 33 to 130 s each on 16 vCPUs (AMD EPYC, Intel Xeon).", "rev-vdW-DF2 single point on a slab, with a search for lower electronic states, 3 runs (64 to 69 atoms): 61 to 439 s each on 16 vCPUs (AMD EPYC, Intel Xeon).", "r²SCAN+rVV10 single point on a slab, with a search for lower electronic states, 2 runs (64 to 69 atoms): 156 to 182 s each on 16 vCPUs (AMD EPYC).", "optB88-vdW single point on a slab, with a search for lower electronic states, 2 runs (64 to 69 atoms): 51 to 66 s each on 16 vCPUs (AMD EPYC).", "RPBE single point on a slab, with a search for lower electronic states, 2 runs (64 to 69 atoms): 42 to 56 s each on 16 vCPUs (AMD EPYC).", "rev-vdW-DF2 force constants of an adsorbate by finite differences in the DFT code (69 atoms): 660 s on 16 vCPUs (Intel Xeon)."]}